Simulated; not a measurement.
{"formula": "MgHgSe2", "space_group": "I-42d", "property": "Bader charges", "method": {"name": "r²SCAN+rVV10, with Bader's analysis of the density", "program": "our DFT code", "known_error": "In our tests on over 100 crystals, our DFT code's and VASP's mean charges of an element differed by 0.01 e in the median, and by about 0.3 e at most, in perchlorates, where our DFT code's match a calculation with all the electrons."}, "notes": ["A Bader charge is not an oxidation state: in a salt it's usually smaller, and in an alloy it also counts how the atoms share the space.", "Our own script averages the atoms' charges, and gives any maximum of the density on a bond between two like atoms of a non-metal or metalloid to those atoms.", "The values leave out spin–orbit coupling.", "The remaining notes are on the crystal's structure and ground state.", "The gap in r²SCAN+rVV10 is typically 20 to 30% too narrow, by our tests."], "values": {"mean_charges_e": {"Mg": 1.65, "Hg": 0.44, "Se": -1.05}, "mean_basin_volumes_Å3": {"Mg": 6.8, "Hg": 26.9, "Se": 38.0}}, "structure": {"cell": {"a": 6.01, "c": 12.147}, "sites": [["Mg", "4a", 0, 0, 0], ["Hg", "4b", 0, 0, 0.5], ["Se", "8d", 0.2347, 0.25, 0.125]], "relaxed_in": "r²SCAN+rVV10", "starting_structure": "a calculated one from the Alexandria database"}, "ground_state": {"method": "r²SCAN+rVV10", "program": "our DFT code", "energy_above_hull_meV_per_atom": 36, "magnetic_order": "none"}, "run_times": {"this_property": ["Our DFT code, r²SCAN+rVV10 single point with Bader charges (8 atoms, 200 k-points): 31 s on 4 vCPUs (AMD EPYC)."]}}